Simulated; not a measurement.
{"formula": "K2TeS3", "space_group": "P2_1/c", "property": "phonon spectrum", "method": {"name": "harmonic phonons by finite displacements in r²SCAN+rVV10", "program": "The DFT code for the forces and phonopy 4.13 for the interpolation, with our own scripts for the force constants and sums", "known_error": "In our tests of r²SCAN on insulators without moments, the highest optical frequency at Γ, without any longitudinal shift, was typically 1.3% from the measured one (91 crystals) and the entropy at 298 K 1.2% (62), with nine in ten within about 6 and 4%, but one soft polar mode was 30% too low."}, "notes": ["The force constants are from frozen waves at 8 distinct wavevectors, on a superlattice that is at least 12 Å across.", "The LO–TO splitting is from Born charges and ε∞ found by perturbation theory with r²SCAN.", "The optical frequencies at Γ are without the shift of the longitudinal modes.", "The sums over the modes are given whether or not the crystal survives to each temperature, and leave out anharmonicity and thermal expansion.", "An instability between the calculated wavevectors could be missed, as could a weak one to a uniform strain.", "The Debye temperature is that of a Debye spectrum with the same mean frequency, and can lie far from the usual one, which rests on the sound waves.", "The dispersion's lines are in the reciprocal axes of the conventional cell, and run from Γ up to the wave that doubles the primitive cell. A point with * is interpolated, which is least sure for the lowest branches, and can make a real mode imaginary. At ζ = 0 the longitudinal modes have their shift for that direction.", "Wavevectors q are in the reciprocal axes of the conventional cell.", "The values leave out spin–orbit coupling.", "The remaining notes are on the crystal's structure and ground state.", "The gap in r²SCAN+rVV10 is typically 20 to 30% too narrow, by our tests."], "structure": {"cell": {"a": 6.31, "b": 8.932, "c": 14.576, "beta": 115.59}, "sites": [["K", "4e", 0.0088, 0.1064, 0.2468], ["K", "4e", 0.3367, 0.6306, 0.584], ["Te", "4e", 0.285, 0.1741, 0.5795], ["S", "4e", 0.0762, 0.6351, 0.913], ["S", "4e", 0.1849, 0.1646, 0.9379], ["S", "4e", 0.4793, 0.1612, 0.2184]], "relaxed_in": "r²SCAN+rVV10", "starting_structure": "a measured one from the Crystallography Open Database"}, "values": {"has_imaginary_modes": false, "highest_frequency_cm-1": 376, "optical_frequencies_at_gamma_cm-1": [29, 35, 35, 43, 49, 49, 49, 53, 54, 61, 63, 63, 66, 68, 72, 75, 76, 77, 77, 83, 97, 99, 104, 105, 112, 117, 118, 118, 121, 122, 123, 132, 139, 139, 146, 147, 149, 152, 154, 157, 161, 173, 176, 178, 178, 194, 195, 195, 196, 197, 199, 200, 203, 214, 214, 214, 216, 330, 331, 331, 335, 339, 340, 346, 360, 366, 369, 369, 370], "highest_longitudinal_frequency_at_gamma_cm-1": 375, "frequencies_at_zone_boundary_cm-1": {"q = (0, 0, 1/2)": [19, 19, 29, 29, 36, 36, 38, 38, 50, 50, 53, 53, 59, 59, 63, 63, 68, 68, 76, 76, 89, 89, 90, 90, 97, 97, 104, 104, 115, 115, 121, 121, 126, 126, 136, 136, 146, 146, 148, 148, 157, 157, 158, 158, 174, 174, 178, 178, 194, 194, 196, 196, 199, 199, 201, 201, 213, 213, 218, 218, 331, 331, 336, 336, 343, 343, 363, 363, 368, 368, 370, 370], "q = (0, 1/2, 1/2)": [21, 21, 32, 32, 33, 33, 35, 35, 52, 52, 52, 52, 60, 60, 65, 65, 75, 75, 76, 76, 86, 86, 90, 90, 96, 96, 103, 103, 112, 112, 125, 125, 127, 127, 136, 136, 148, 148, 149, 149, 155, 155, 157, 157, 173, 173, 178, 178, 193, 193, 196, 196, 201, 201, 201, 201, 215, 215, 216, 216, 329, 329, 338, 338, 347, 347, 349, 349, 369, 369, 370, 370], "q = (0, 1/2, 0)": [22, 22, 33, 33, 36, 36, 42, 42, 45, 45, 48, 48, 58, 58, 64, 64, 69, 69, 81, 81, 84, 84, 90, 90, 100, 100, 107, 107, 116, 116, 121, 121, 126, 126, 138, 138, 145, 145, 152, 152, 154, 154, 155, 155, 173, 173, 178, 178, 193, 193, 197, 197, 200, 200, 202, 202, 213, 213, 220, 220, 330, 330, 335, 335, 346, 346, 350, 350, 368, 368, 371, 371], "q = (1/2, 1/2, 0)": [32, 32, 41, 41, 48, 48, 53, 53, 57, 57, 62, 62, 77, 77, 79, 79, 88, 88, 93, 93, 98, 98, 101, 101, 109, 109, 117, 117, 122, 122, 126, 126, 131, 131, 135, 135, 137, 137, 145, 145, 150, 150, 153, 153, 161, 161, 164, 164, 189, 189, 194, 194, 196, 196, 200, 200, 211, 211, 214, 214, 334, 334, 335, 335, 339, 339, 351, 351, 367, 367, 375, 375], "q = (1/2, 1/2, 1/2)": [32, 32, 44, 44, 46, 46, 52, 52, 55, 55, 61, 61, 76, 76, 78, 78, 91, 91, 93, 93, 97, 97, 101, 101, 111, 111, 114, 114, 125, 125, 126, 126, 134, 134, 135, 135, 138, 138, 141, 141, 153, 153, 153, 153, 160, 160, 161, 161, 187, 187, 193, 193, 199, 199, 199, 199, 211, 211, 214, 214, 333, 333, 335, 335, 341, 341, 350, 350, 367, 367, 375, 375], "q = (1/2, 0, 0)": [34, 37, 38, 38, 45, 49, 50, 50, 54, 54, 65, 67, 73, 75, 81, 84, 88, 90, 92, 94, 95, 96, 100, 102, 107, 111, 113, 117, 122, 127, 127, 127, 128, 131, 132, 133, 139, 141, 142, 146, 151, 152, 152, 152, 161, 162, 162, 168, 189, 190, 191, 193, 196, 197, 197, 202, 211, 211, 213, 213, 329, 334, 338, 339, 341, 344, 349, 350, 366, 367, 375, 376], "q = (1/2, 0, 1/2)": [35, 35, 38, 38, 45, 45, 51, 51, 53, 53, 66, 66, 75, 75, 77, 77, 89, 89, 97, 97, 100, 100, 101, 101, 109, 109, 114, 114, 124, 124, 126, 126, 133, 133, 134, 134, 137, 137, 144, 144, 147, 147, 156, 156, 160, 160, 166, 166, 190, 190, 192, 192, 196, 196, 199, 199, 210, 210, 213, 213, 332, 332, 338, 338, 343, 343, 349, 349, 366, 366, 376, 376]}, "dispersion_cm-1": {"(ζ, 0, 0)": {"ζ = 0": [0, 0, 0, 29, 35, 35, 43, 49, 49, 49, 53, 54, 61, 63, 63, 66, 68, 72, 75, 76, 77, 77, 86, 97, 99, 104, 105, 112, 117, 118, 118, 121, 122, 123, 132, 139, 140, 147, 149, 151, 152, 154, 160, 161, 173, 176, 178, 178, 194, 195, 196, 197, 198, 199, 200, 203, 213, 214, 216, 221, 331, 331, 333, 339, 340, 346, 356, 360, 366, 369, 369, 374], "ζ = 1/4*": [20, 26, 39, 40, 42, 49, 49, 49, 52, 53, 60, 62, 66, 67, 72, 74, 77, 79, 83, 84, 90, 93, 94, 97, 102, 103, 105, 111, 115, 118, 120, 122, 127, 130, 133, 135, 139, 145, 145, 148, 151, 152, 158, 159, 167, 170, 171, 175, 192, 193, 194, 196, 196, 198, 199, 202, 212, 213, 214, 217, 331, 333, 337, 338, 341, 342, 352, 356, 366, 366, 374, 375], "ζ = 1/2": [34, 37, 38, 38, 45, 49, 50, 50, 54, 54, 65, 67, 73, 75, 81, 84, 88, 90, 92, 94, 95, 96, 100, 102, 107, 111, 113, 117, 122, 127, 127, 127, 128, 131, 132, 133, 139, 141, 142, 146, 151, 152, 152, 152, 161, 162, 162, 168, 189, 190, 191, 193, 196, 197, 197, 202, 211, 211, 213, 213, 329, 334, 338, 339, 341, 344, 349, 350, 366, 367, 375, 376]}, "(0, ζ, 0)": {"ζ = 0": [0, 0, 0, 29, 35, 35, 43, 49, 49, 49, 53, 54, 62, 63, 63, 66, 68, 72, 75, 76, 77, 80, 83, 97, 100, 104, 105, 112, 118, 118, 118, 122, 123, 123, 132, 139, 140, 146, 147, 149, 152, 156, 157, 161, 173, 177, 178, 178, 194, 195, 196, 196, 199, 200, 202, 203, 213, 214, 214, 226, 330, 331, 335, 339, 340, 346, 351, 361, 366, 369, 370, 372], "ζ = 1/4*": [12, 21, 23, 30, 35, 37, 41, 41, 47, 49, 50, 51, 58, 61, 65, 67, 69, 69, 77, 80, 81, 83, 86, 95, 100, 100, 105, 110, 116, 117, 120, 122, 122, 130, 132, 138, 142, 147, 150, 150, 151, 156, 156, 159, 173, 175, 178, 178, 193, 194, 195, 197, 199, 200, 202, 202, 213, 214, 215, 224, 330, 331, 334, 338, 343, 346, 349, 358, 367, 369, 370, 372], "ζ = 1/2": [22, 22, 33, 33, 36, 36, 42, 42, 45, 45, 48, 48, 58, 58, 64, 64, 69, 69, 81, 81, 84, 84, 90, 90, 100, 100, 107, 107, 116, 116, 121, 121, 126, 126, 138, 138, 145, 145, 152, 152, 154, 154, 155, 155, 173, 173, 178, 178, 193, 193, 197, 197, 200, 200, 202, 202, 213, 213, 220, 220, 330, 330, 335, 335, 346, 346, 350, 350, 368, 368, 371, 371]}, "(0, 0, ζ)": {"ζ = 0": [0, 0, 0, 29, 35, 35, 43, 49, 49, 49, 53, 54, 61, 63, 66, 66, 68, 72, 75, 76, 77, 77, 84, 97, 99, 104, 105, 114, 117, 118, 118, 121, 122, 123, 132, 139, 142, 147, 149, 149, 152, 154, 160, 161, 174, 176, 178, 178, 194, 195, 196, 197, 198, 199, 200, 203, 213, 214, 216, 219, 331, 331, 334, 339, 340, 346, 360, 366, 366, 369, 369, 370], "ζ = 1/4*": [10, 15, 21, 26, 35, 36, 42, 44, 49, 50, 52, 54, 60, 61, 63, 65, 68, 71, 76, 77, 80, 84, 86, 94, 100, 103, 105, 108, 113, 117, 120, 122, 125, 126, 130, 140, 142, 146, 148, 151, 153, 155, 159, 160, 174, 175, 178, 178, 194, 195, 196, 197, 198, 199, 200, 202, 213, 214, 217, 219, 331, 331, 335, 338, 341, 345, 361, 364, 367, 369, 370, 370], "ζ = 1/2": [19, 19, 29, 29, 36, 36, 38, 38, 50, 50, 53, 53, 59, 59, 63, 63, 68, 68, 76, 76, 89, 89, 90, 90, 97, 97, 104, 104, 115, 115, 121, 121, 126, 126, 136, 136, 146, 146, 148, 148, 157, 157, 158, 158, 174, 174, 178, 178, 194, 194, 196, 196, 199, 199, 201, 201, 213, 213, 218, 218, 331, 331, 336, 336, 343, 343, 363, 363, 368, 368, 370, 370]}}, "density_of_states": {"bin_width_cm-1": 20, "percent_of_modes": [1, 5, 10, 8, 9, 8, 10, 10, 6, 9, 8, 0, 0, 0, 0, 0, 6, 5, 6]}, "mean_frequency_cm-1": 159, "mean_frequency_by_element_cm-1": {"K": 117, "Te": 124, "S": 199}, "debye_temperature_of_the_mean_frequency_K": 305, "widest_gap_cm-1": 103, "branch_groups": [{"branches": 48, "range_cm-1": [0, 178], "kinetic_energy_percent": {"K": 46, "S": 35, "Te": 19}}, {"branches": 12, "range_cm-1": [187, 226], "kinetic_energy_percent": {"S": 80, "K": 15}}, {"branches": 12, "range_cm-1": [329, 376], "kinetic_energy_percent": {"S": 80, "Te": 20}}], "zero_point_energy_meV_per_atom": 29.6, "vibrational_free_energy_meV_per_atom": {"50 K": 28, "100 K": 23, "200 K": 0, "298 K": -34, "600 K": -181, "1000 K": -436}, "vibrational_entropy_J_per_K_mol_atoms": {"50 K": 6.1, "100 K": 15.2, "200 K": 28.7, "298 K": 37.7, "600 K": 54.5, "1000 K": 67.2}, "isochoric_heat_capacity_J_per_K_mol_atoms": {"50 K": 9.4, "100 K": 16.6, "200 K": 21.8, "298 K": 23.4, "600 K": 24.5, "1000 K": 24.8}, "isochoric_specific_heat_at_298_K_J_per_g_K": 0.465, "mean_on_site_force_constant_N_per_m": {"K": 36, "Te": 221, "S": 95}, "rms_displacement_along_one_axis_at_298_K_Å": {"K": 0.168, "Te": 0.152, "S": 0.162}, "rms_displacement_along_one_axis_at_0_K_Å": {"K": 0.067, "Te": 0.046, "S": 0.064}, "rms_displacement_by_axis_at_298_K_Å": {"K": {"a": 0.165, "b": 0.174, "c": 0.161}, "Te": {"a": 0.153, "b": 0.152, "c": 0.148}, "S": {"a": 0.163, "b": 0.172, "c": 0.149}}}, "measured": ["Measured: highest zone-centre phonon 371 cm⁻¹ (far-infrared spectroscopy)."], "ground_state": {"method": "r²SCAN+rVV10", "program": "dft", "energy_above_hull_meV_per_atom": 0, "magnetic_order": "none"}, "notes_on_the_results": {"notes": ["The zone's boundary is listed only where a wave doubles the cell. The softest mode there has 42% of its kinetic energy on Te, 32% on S and 26% on K, and moves the atoms mostly along a."]}, "run_times": {"this_property": ["r²SCAN+rVV10 single point, 165 runs: from 10 s (24 atoms, 32 k-points) to 46 s (48 atoms, 16 k-points) on 16 vCPUs (AMD EPYC), summing to 72 min.", "r²SCAN DFPT permittivity and Born charges with their ground state (24 atoms, 24 k-points, further k-points of its own for the field's response): 31 s on 16 vCPUs (AMD EPYC).", "phonopy, phonon spectrum and thermal properties from given force constants (24 atoms): 9 s on 4 vCPUs (Intel Xeon).", "phonopy, phonon density of states from given force constants (24 atoms): 2 s on 4 vCPUs (Intel Xeon).", "phonopy, phonon dispersion from given force constants (24 atoms): 1 s on 4 vCPUs (Intel Xeon).", "Together these used 19 vCPU-hours."]}}